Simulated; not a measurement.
{"formula": "SrCaTi2Ge2O10", "space_group": "P2_1", "property": "orbital make-up of the electronic states", "method": {"name": "r²SCAN, with Löwdin's projections of the states", "program": "our DFT code", "known_error": "In our tests on 61 crystals, our DFT code and VASP agreed within 0.05 eV on a centre and 1 point on a share nine times in ten, but another choice of orbitals often changes a share by 10 to 60% of itself, and typically moves a centre by 0.1 eV, or by 0.3 for an early metal's d and 0.7 for a metal's p."}, "notes": ["Our DFT code projects the states on free atoms' orbitals, made orthogonal by Löwdin's method, and our own script averages over energy, so counts and shares are approximate.", "A shell's centre is the mean energy of the middle 80% of its filled states, over all its element's atoms, and its marks are the means around their 10% and 90% points. Its count includes its share of the bonds, so a formally empty shell has one too.", "What a shell has below the lowest energy that is counted, as in the 2s bands of N, O and F, is left out, so its count can be short.", "Energies are from the valence-band top, and states are counted down to −12 eV, or −17 for Ge 4s. A shell may have gaps between its marks, so its centre is a mean and needn't be a level. Weight in a distant band can pull a mark far out, and the centre too.", "The shares of the highest filled and the lowest empty state are means over any states that are degenerate with them. Those within 0.3 eV can differ, since a flatter band nearby can outweigh that state.", "The rest of the states lies in shells that aren't named, such as most elements' outer s, or in no orbital, as between the atoms. Most metals' empty p shells aren't projected on, so their neighbours' counts and shares take in part of that weight.", "The empty d shells of Sr and Ca are projected on for the shares, and not for the counts.", "The d shells of Sr and Ca are wide enough to take in part of the neighbours' states, so their weight in the filled states can be too high.", "The remaining notes are on the crystal's structure and ground state.", "In a wide-gap oxide of Ti, V, Nb, Ta, Mo or W, the gap in r²SCAN is typically 0 to 15% below the measured edge of absorption, by our tests."], "values": {"filled_shells": {"Ti 3d": {"electrons_per_atom": 1.9, "centre_eV": -2.92, "lower_mark_eV": -4.7, "upper_mark_eV": -1.1}, "Ge 4s": {"electrons_per_atom": 0.5, "centre_eV": -6.85, "lower_mark_eV": -7.1, "upper_mark_eV": -6.0}, "Ge 4p": {"electrons_per_atom": 1.0, "centre_eV": -3.99, "lower_mark_eV": -4.6, "upper_mark_eV": -2.1}, "O 2p": {"electrons_per_atom": 5.0, "centre_eV": -2.14, "lower_mark_eV": -4.7, "upper_mark_eV": -0.5}}, "shares_within_0.3_eV_of_the_valence_band_top_percent": {"O 2p": 93, "Ti 3d": 3, "Sr 4d": 1, "Ge 4p": 1, "the rest": 2}, "shares_within_0.3_eV_of_the_conduction_band_bottom_percent": {"Ti 3d": 84, "O 2p": 8, "Ge 4s": 3, "Ge 4p": 2, "the rest": 2}, "shares_of_the_highest_filled_state_percent": {"O 2p": 95, "Ti 3d": 2, "Sr 4d": 1, "the rest": 1}, "shares_of_the_lowest_empty_state_percent": {"Ti 3d": 82, "O 2p": 7, "Ge 4s": 7, "the rest": 3}}, "structure": {"cell": {"a": 6.735, "b": 8.977, "c": 7.19, "beta": 113.66}, "sites": [["Sr", "2a", 0.248, 0, 0.0056], ["Ca", "2a", 0.2493, 0.3458, 0.5018], ["Ti", "2a", 0.2441, 0.6729, 0.7568], ["Ti", "2a", 0.2561, 0.6686, 0.2636], ["Ge", "2a", 0.2511, 0.356, 0.001], ["Ge", "2a", 0.2507, 0.9876, 0.5023], ["O", "2a", 0.05, 0.2383, 0.8344], ["O", "2a", 0.0655, 0.1117, 0.3301], ["O", "2a", 0.1388, 0.8773, 0.6378], ["O", "2a", 0.1596, 0.4618, 0.1558], ["O", "2a", 0.25, 0.604, 0.5], ["O", "2a", 0.2499, 0.7288, 0.9998], ["O", "2a", 0.3424, 0.4627, 0.8467], ["O", "2a", 0.3625, 0.876, 0.3674], ["O", "2a", 0.4363, 0.1136, 0.6704], ["O", "2a", 0.4502, 0.2372, 0.167]], "relaxed_in": "r²SCAN", "starting_structure": "a calculated one from the Materials Project"}, "ground_state": {"method": "r²SCAN", "program": "our DFT code", "energy_above_hull_meV_per_atom": 0, "magnetic_order": "none"}, "run_times": {"this_property": ["Our DFT code, r²SCAN single point with density of states, 2 runs (32 atoms, 48 k-points, 567-point k-mesh for the density of states): 2.9 to 3.1 min each on 16 vCPUs (AMD EPYC).", "Of these, the runs added for the analysis of the shells (methods run: r²SCAN) used 46 vCPU-minutes.", "Of these, the runs added for the analysis of the band edges (methods run: r²SCAN) used 49 vCPU-minutes.", "A calculation may also rest on runs that weren't added for it."]}}